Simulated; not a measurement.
{"formula": "Cu2ZrSe2S", "space_group": "C2/m", "property": "Bader charges", "method": {"name": "r²SCAN, with Bader's analysis of the density", "program": "our DFT code", "known_error": "In our tests on over 100 crystals, our DFT code's and VASP's mean charges of an element differed by 0.01 e in the median, and by about 0.3 e at most, in perchlorates, where our DFT code's match a calculation with all the electrons."}, "notes": ["Sites are numbered by element in the order of the structure's list, and are given only where an element's atoms differ by 0.05 e or more.", "A Bader charge is not an oxidation state: in a salt it's usually smaller, and in an alloy it also counts how the atoms share the space.", "Our own script averages the atoms' charges, and gives any maximum of the density on a bond between two like atoms of a non-metal or metalloid to those atoms.", "The remaining notes are on the crystal's structure and ground state.", "r²SCAN puts Cu's and Ag's filled d levels too high, so such a compound's gap is typically 0.6 to 1.1 eV too narrow, and can close."], "caution": "The crystal's structure or ground state is in some doubt; see the notes after the results.", "values": {"mean_charges_e": {"Cu": 0.39, "Zr": 1.96, "Se": -0.94, "S": -0.87}, "charges_of_unlike_sites_e": {"Se1": -0.89, "Se2": -0.99}, "mean_basin_volumes_Å3": {"Cu": 13.7, "Zr": 13.3, "Se": 29.0, "S": 26.2}}, "structure": {"cell": {"a": 19.306, "b": 3.839, "c": 6.833, "beta": 99.41}, "sites": [["Cu", "4i", 0.0487, 0, 0.1611], ["Cu", "4i", 0.2916, 0, 0.5632], ["Zr", "4i", 0.3537, 0, 0.9669], ["Se", "4i", 0.078, 0, 0.8173], ["Se", "4i", 0.2463, 0, 0.2172], ["S", "4i", 0.4096, 0, 0.6732]], "relaxed_in": "r²SCAN", "starting_structure": "a calculated one from the Open Quantum Materials Database"}, "ground_state": {"method": "r²SCAN", "program": "our DFT code", "energy_above_hull_meV_per_atom": 9, "magnetic_order": "none"}, "notes_on_the_results": {"notes": ["The remaining notes are on the crystal's structure and ground state.", "The crystal lies 9 meV per atom above another structure of this formula, one from OQMD in space group C2/m too but with its atoms arranged differently."]}, "run_times": {"this_property": ["Our DFT code, r²SCAN single point with Bader charges (12 atoms, 160 k-points): 41 s on 4 vCPUs (AMD EPYC)."]}}